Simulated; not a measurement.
{"formula": "Fe3NiSb12", "space_group": "R-3", "property": "Mössbauer parameters", "of": {"nucleus": "121Sb"}, "method": {"name": "r²SCAN", "program": "dft", "known_error": "In our tests its isomer shifts missed 16 measured ones by 0.5 mm/s on average, and its quadrupole couplings missed 83 measured ones of various elements, three of them Sb's, by 10% in the median."}, "notes": ["The parameters are for atoms at rest. Velocities are for the γ ray of 37.13 keV. The coupling is eQVzz, for the ground level's tabulated quadrupole moment Q of −543 mb (Stone, IAEA, INDC(NDS)-0833, 2021). A site's number counts its element's sites in the structure's order.", "The hyperfine field rests on the calculated magnetic order, leaves out its orbital and dipolar parts, and isn't given as a value. At Sb in Pd₂MnSb it was 15% too large (Phys. Rev. C 13, OSTI 7362589).", "The isomer shift is against InSb, from the density at the nucleus by a straight line that is fitted to the measured shifts of 16 sites. In our tests that line put InSb itself at +0.47 mm/s, and not at zero. How well it ranks similar crystals hasn't been tested.", "Spin–orbit coupling is left out, which can move the gradients at and beside Sb. In our tests it moved some heavy elements' by next to nothing, and Bi's in Bi₂Se₃ by over half.", "The gradients are those of the magnetic state, whose order, uneven filling of the orbitals or slight distortion can give a site a gradient or an asymmetry that the structure's symmetry forbids.", "A range runs over a site's atoms, which the magnetic state makes differ.", "The remaining notes are on the crystal's structure and ground state.", "r²SCAN puts the magnetic metals Cr, Fe and Co too low in energy beside many of their compounds, so one that has been made can seem unstable, most of all where that element is among its competing phases.", "r²SCAN can give a metal moments that are too large, or that the real one lacks, and can choose the wrong order."], "caution": "The crystal's structure or ground state is in some doubt; see the notes after the results.", "values": {"sites": {"Sb1": {"isomer_shift_mm_per_s": {"from": -0.92, "to": -0.87}, "quadrupole_coupling_mm_per_s": {"from": 5.89, "to": 8.74}, "Vzz_1e21_V_per_m2": {"from": -19.9, "to": -13.4}, "asymmetry": {"from": 0.34, "to": 0.49}, "Vzz_axis": "towards a neighbouring Fe", "contact_hyperfine_field_T": null}, "Sb2": {"isomer_shift_mm_per_s": {"from": -0.67, "to": -0.59}, "quadrupole_coupling_mm_per_s": {"from": 7.69, "to": 10.57}, "Vzz_1e21_V_per_m2": {"from": -24.1, "to": -17.5}, "asymmetry": {"from": 0.57, "to": 0.65}, "contact_hyperfine_field_T": null}}, "mean_isomer_shift_mm_per_s": -0.77}, "structure": {"cell": {"a": 12.901, "c": 7.958}, "sites": [["Fe", "9d", 0.5, 0, 0.5], ["Ni", "3b", 0, 0, 0.5], ["Sb", "18f", 0.0073, 0.1727, 0.3282], ["Sb", "18f", 0.0563, 0.6076, 0.784]], "relaxed_in": "r²SCAN", "starting_structure": "a guess, made by putting other elements into another crystal's structure, and relaxing or resizing it with learned potentials"}, "ground_state": {"method": "r²SCAN", "program": "dft", "energy_above_hull_meV_per_atom": 25, "magnetic_order": "ferrimagnetic"}, "notes_on_the_results": {"notes": ["At Sb1 the calculation gives a contact hyperfine field of size 0.7 to 6.1 T.", "At Sb2 the calculation gives a contact hyperfine field of size 0.1 to 3.4 T.", "By Löwdin's projections, Sb1's valence shell holds 1.73 s and 3.28 p electrons, of which the p orbital along the axis of Vzz holds 1.20 electrons, and the two across it 1.04 each on average; Sb2's valence shell holds 1.71 s and 3.31 p electrons, of which the p orbital along the axis of Vzz holds 1.24 electrons, and the two across it 1.04 each on average. These counts move charge from anions to cations, so they compare only between sites with like neighbours, and to about 0.03 electron. In our tests such counts followed large changes of a gradient, but not always those of about 10%. In a few test crystals an s electron was worth about −19 mm/s of shift, and a p electron +1.", "The remaining notes are on the crystal's structure and ground state.", "Its opposed Fe moments are equal, as in an antiferromagnet, and it counts as ferrimagnetic only because the cell that was calculated lacks the symmetry that relates their sites in the structure that is given.", "In its magnetic order, a distortion strains the crystal by up to 0.5% and shifts atoms by up to 0.05 Å, which is averaged out in the structure that is given."]}, "run_times": {"this_property": ["r²SCAN single point with electric field gradients, 2 runs (16 atoms, spin-polarised): 4.3 min (294 k-points) and 6.8 min (8×8×8 k-mesh) on 16 vCPUs (AMD EPYC).", "r²SCAN single point (16 atoms, 256 k-points, spin-polarised): 3.6 min on 16 vCPUs (AMD EPYC).", "Together these used 3.9 vCPU-hours."]}}